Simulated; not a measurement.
{"formula": "Sr3Pt3Zn8", "space_group": "Immm", "property": "plasma frequency and Fermi velocity", "method": {"name": "r²SCAN", "program": "The DFT code and BoltzTraP2 26.3.1", "known_error": "In our tests on 28 metals, its plasma frequencies missed the measured ones by 13% in the median and were mostly too high, most of all in the magnets Fe and FeSn, at 1.7 and 2.6 times the measured."}, "notes": ["BoltzTraP2 interpolated the bands from 2236 irreducible k-points. The sums over the Fermi surface are at 300 K, without spin–orbit coupling. The plasma frequency is Drude's, unscreened. All electrons are taken to have one mean free path λ, which isn't calculated. Correlations that make electrons heavier are left out."], "caution": "The crystal's structure or ground state is in some doubt; see the notes after the results.", "values": {"plasma_frequency_eV": 4.36, "rms_fermi_velocity_1e5_m_per_s": 6.01, "resistivity_times_mean_free_path_1e-16_ohm_m2": 17.1, "lowest_plasma_frequency_eV": 3.54, "highest_plasma_frequency_eV": 5.1, "resistivity_times_mean_free_path_along_best_axis_1e-16_ohm_m2": 13.6, "resistivity_times_mean_free_path_along_worst_axis_1e-16_ohm_m2": 23.9}, "structure": {"cell": {"a": 4.364, "b": 10.356, "c": 12.748}, "sites": [["Sr", "2a", 0, 0, 0], ["Sr", "4i", 0, 0, 0.3341], ["Pt", "2d", 0.5, 0, 0.5], ["Pt", "4h", 0, 0.2538, 0.5], ["Zn", "8l", 0, 0.2837, 0.1076], ["Zn", "8l", 0, 0.3141, 0.3064]], "relaxed_in": "r²SCAN", "starting_structure": "a calculated one from the Alexandria database"}, "ground_state": {"method": "r²SCAN", "program": "dft", "energy_above_hull_meV_per_atom": 78, "magnetic_order": "none"}, "notes_on_the_results": {"notes": ["The plasma frequency is 5.10 eV along c, 4.30 along a and 3.54 along b, with a root mean square of 4.36. On their own k-mesh, these sums have 0.41 states per eV and atom at the Fermi level.", "The resistivity times λ is 13.6 × 10⁻¹⁶ Ω m² along c, 16.8 along a and 23.9 along b, with a harmonic mean of 17.1.", "The remaining notes are on the crystal's structure and ground state.", "The crystal's relaxation moved far from the starting structure."]}, "run_times": {"this_property": ["r²SCAN single point with band energies, 10 runs (14 atoms, 160 k-points): from 17 s (bands at 54 k-points) to 84 s (bands at 1,118 k-points) on 16 vCPUs, summing to 5.6 min.", "BoltzTraP2, band interpolation and Boltzmann transport, 5 runs (14 atoms, 7 bands): from 4 s (54 irreducible k-points) to 29 s (2,236 irreducible k-points) on 4 vCPUs (AMD EPYC), summing to 55 s.", "Together these used 93 vCPU-minutes."]}}